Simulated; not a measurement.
{"step": "Nb(CH3)* + H* → Nb* + CH4*", "face": "NbSi₂(10-12)", "about": "Part of a network of reactions for the thermal atomic layer deposition of NbSi2 on itself. The slab was cut from the crystal at rev-vdW-DF2's lattice (a = 4.810, c = 6.607 Å), and is 7.6 Å thick, with its lowest 52% of atoms held and Si outermost. In rev-vdW-DF2 it had the lowest surface energy, by only 1 to 3%, of 24 endings of 6 low-index faces that aren't polar, each in its smallest cell, at chemical potentials midway between those of the film's equilibria with its two neighbouring solids. In rev-vdW-DF2's tests of this slab with Cl, CO and an adatom, a finer k-mesh than the energies' moved an energy of adsorption by up to 0.006 eV (0.5%), a wider cell (where the site was the same) by 0.01 eV (1.0%), and more held layers by 0.03 eV (2.5%), where the percentages are of those energies' mean size.", "method": "Plane-wave PAW DFT in our DFT code. rev-vdW-DF2 made the structures and vibrations, from starts that learned potentials proposed, and r²SCAN+rVV10, optB88-vdW and RPBE are single points on those structures. optB88-vdW is close kin to rev-vdW-DF2, so their agreement shows little, and RPBE has no dispersion, so it binds large fragments too weakly. A star marks what is adsorbed. Each fragment is alone in its cell on a clean face, where a film that grows is crowded and rough. Energies are electronic, with no zero-point energy unless they say so. The slab is Nb27Si60, with its lowest 45 atoms held, in a cell of 1.53 nm² by 25 Å, with a dipole correction. Its k-mesh is 2×2 shifted for structures and 3×3 shifted for energies, which are extrapolated from a Gaussian smearing of 0.2 eV. Each energy had a search for lower electronic states. rev-vdW-DF2's also tested for a magnet, and the other methods have spin only where it found one. Wavenumbers are with the slab held still, so by the reduced mass the stretch of a bond to one of its atoms is too low, by up to about half where that atom is much the lighter. Reactants and products are each at their lowest found, and apart, from runs that aren't among those timed here. Atoms count as bonded within 1.22 times the sum of their covalent radii plus 0.1 Å, and hollows of different stacking aren't told apart.", "search": "The learned potential PET-MAD began 18 scans and 40 guesses with the bonds half made, and refined the lowest, which it also tried at 24 other places. Another learned potential climbed from 32 copies of the lowest tops. DFT tried 2 of the lowest paths, and a lower one may exist. Moves between sites and conformers are taken to be faster than the step. One calculator jumped between all these structures, which is the likely cause of any warning on its trajectory's energy.", "known_errors": ["Against 15 barriers of small molecules on Ru, Rh, Ir and NiAl, derived from measurements (three are those of functionals that match molecular beams, one of them RPBE), the mean absolute error was 0.41 eV (46% of the mean size) in rev-vdW-DF2, 0.50 (55%) in r²SCAN+rVV10, 0.35 (39%) in optB88-vdW and 0.16 (18%) in RPBE. On average rev-vdW-DF2 put the 7 from the gas 0.56 eV (77%) too low, the 5 splittings on the surface 0.29 eV (31%) too low and the 3 recombinations 0.28 eV (22%) too high. In rev-vdW-DF2, 29 differences between them of over 0.2 eV (0.87 on average) were 58% off, and 86% had the right sign. So rev-vdW-DF2 missed our pass mark (0.2 eV and 25%, with differences under 50% off and 85% right in sign). RPBE met it. Trends between faces are barely tested. No measured case had a halogen, a precursor or a large ligand, or was on Mo or a silicide.", "In all 26 whole reactions that were checked against tabulated enthalpies (of metal halides, carbonyls and RuO₄), all four methods put the way from the gaseous precursor to the film too far uphill, by a mean 1.6 to 1.9 eV a molecule (47% to 57% of the mean size). Their spread doesn't show this error, and how it's shared among the steps is unknown.", "A random 162 steps were searched again on PET-MAD alone, about three times as hard and from another seed. In rev-vdW-DF2 its top was over 0.1 eV lower (about 14% of a typical barrier) in 24, and that much higher in 11. Only 10 of the lower ones were converged saddles that lead to the products, and those were at most 0.5 eV lower.", "As a test of the program alone, VASP made r²SCAN+rVV10 single points on the same structures for 1099 steps of smaller fragments without spin. Its barriers differed from our DFT code's by a mean 0.004 eV (0.6% of their mean size), and by at most 0.03."], "outcome": "The top is a saddle that was converged on DFT's forces, with a negative curvature along its mode. DFT relaxations from its two sides gave the structures before and after it. Those could stop at 0.05 eV/Å, so either may be a shelf and no true minimum. It's the highest point of a path of several stages, not all of which DFT followed.", "top_above_the_reactants_eV": {"rev-vdW-DF2": 0.83, "r²SCAN+rVV10": 0.97, "optB88-vdW": 0.83, "RPBE": 1.04, "range": "0.21 eV, 23% of their mean size (0.14 eV without RPBE)"}, "reaction_energy_eV": {"rev-vdW-DF2": 0.3, "r²SCAN+rVV10": 0.22, "optB88-vdW": 0.25, "RPBE": 0.18, "range": "0.12 eV, 51% of their mean size (0.08 eV without RPBE)", "signs": "agree"}, "rates": {"about": "By transition-state theory, at kT/h over the highest in free energy of the top and the two sides, with no tunnelling, diffusion or count of equivalent paths. Where two fragments meet, a constant is per site, and is to be multiplied by both coverages. The adsorbate's atoms vibrate harmonically on a rigid slab, with imaginary modes and those under 50 cm⁻¹ raised to that, which understates the entropy of what is loosely bound.", "°C": [200, 300, 400], "forward": {"rev-vdW-DF2_zero_point_change_to_the_top_eV": 0.0, "rev-vdW-DF2_prefactor_over_the_top_at_300_°C_per_s": "1.7e+12", "log10_rate_constant_per_s": {"rev-vdW-DF2": [3.4, 4.9, 6.0], "r²SCAN+rVV10": [1.9, 3.7, 5.0], "optB88-vdW": [3.4, 5.0, 6.1], "RPBE": [1.2, 3.1, 4.5], "range": [2.2, 1.9, 1.6], "range_without_RPBE": [1.5, 1.3, 1.1]}}, "backward": {"rev-vdW-DF2_zero_point_change_to_the_top_eV": -0.15, "rev-vdW-DF2_prefactor_over_the_top_at_300_°C_per_s": "3.1e+10", "log10_rate_constant_per_s": {"rev-vdW-DF2": [6.5, 7.1, 7.6], "r²SCAN+rVV10": [4.1, 5.2, 6.0], "optB88-vdW": [6.0, 6.8, 7.3], "RPBE": [3.1, 4.3, 5.2], "range": [3.4, 2.8, 2.4], "range_without_RPBE": [2.4, 1.9, 1.6]}}}, "in_rev-vdW-DF2": {"apart": {"Nb(CH3)*": "Nb to 2 Nb and 5 Si", "H*": "H to 1 Nb and 1 Si", "Nb*": "Nb to 3 Nb and 6 Si", "CH4*": "no bond to the slab"}, "along_the_path": {"before": {"eV_against_the_top_on_the_structures_mesh": -0.72, "parting_Nb1–C2_Å": 2.16, "forming_C2–H6_Å": 2.87, "bonded": "Nb to 3 Nb and 3 Si; H to 2 Nb"}, "top": {"eV_against_the_top_on_the_structures_mesh": 0.0, "parting_Nb1–C2_Å": 2.24, "forming_C2–H6_Å": 1.52, "bonded": "Nb to 3 Nb and 3 Si; H to 1 Nb"}, "after": {"eV_against_the_top_on_the_structures_mesh": -0.6, "parting_Nb1–C2_Å": 2.62, "forming_C2–H6_Å": 1.12, "bonded": "Nb to 3 Nb and 3 Si"}}, "at_the_top": {"bonds_to_the_slab_Å": {"Nb1–Si(s)": [2.53, 2.59, 2.63], "Nb1–Nb(s)": [2.7, 3.06, 3.32], "H6–Nb(s)": [2.24]}, "own_bonds_Å": {"Nb1–C2": 2.24, "C2–H3": 1.12, "C2–H4": 1.1, "C2–H5": 1.09, "Nb1–H6": 1.89}, "bader_charge_e": 0.45, "bader_charges_e": {"Nb1": 0.83, "C2": -0.33, "H3": -0.0, "H4": 0.04, "H5": 0.05, "H6": -0.14}, "work_function_eV": {"clean": 4.98, "with_it": 4.57}, "d_band_centre_of_the_bonded_atoms_when_clean_eV": 0.62, "largest_move_of_a_slab_atom_Å": 1.22, "wavenumbers_cm-1": "1031i 82 128 148 178 185 198 353 415 781 836 1155 1338 1390 1525 2733 2973 3060", "structure_Å": "Nb1 0.00 0.00 0.53; C2 0.09 1.40 2.27; H3 -0.61 0.64 2.71; H4 1.09 1.28 2.72; H5 -0.31 2.39 2.52; H6 0.41 1.82 0.84; Si(s) 0.29 -0.79 -1.97; Nb(s) 1.21 1.65 -1.24; Nb(s) -2.06 -1.94 -1.21; Nb(s) 2.51 -1.23 -0.71; Si(s) -2.41 0.40 -0.14; Si(s) 0.21 -2.54 0.08"}}, "notes_on_the_results": {"doubts": ["Nb* moves an atom of the slab by 0.81 Å, so it doesn't simply lie on the face as that was cut.", "The top moves an atom of the slab by 1.22 Å, so it doesn't simply lie on the face as that was cut."]}, "run_times": ["a search for a fragment's poses with the learned potential PET-MAD (92 atoms): 225 s on 16 vCPUs (AMD EPYC).", "a search for a step's saddles with the learned potential PET-MAD (93 atoms): 2,169 s on 16 vCPUs (Intel Xeon).", "rev-vdW-DF2 search for a saddle and its ends in our DFT code, with the learned potential PET-MAD choosing the steps (93 atoms): 716 s on 16 vCPUs (AMD EPYC).", "rev-vdW-DF2 relaxation of a slab in our DFT code (87 atoms): 33 s on 16 vCPUs (AMD EPYC).", "rev-vdW-DF2 single point on a slab in our DFT code, with a search for lower electronic states, 3 runs (87 to 93 atoms): 16 to 365 s each on 16 vCPUs (AMD EPYC, Intel Xeon).", "r²SCAN+rVV10 single point on a slab in our DFT code, with a search for lower electronic states, 2 runs (87 to 93 atoms): 89 to 358 s each on 16 vCPUs (AMD EPYC, Intel Xeon).", "optB88-vdW single point on a slab in our DFT code, with a search for lower electronic states, 2 runs (87 to 93 atoms): 48 to 50 s each on 16 vCPUs (AMD EPYC).", "RPBE single point on a slab in our DFT code, with a search for lower electronic states, 2 runs (87 to 93 atoms): 24 to 92 s each on 16 vCPUs (AMD EPYC, Intel Xeon).", "searches for saddles and their ends with a learned potential, and not DFT (93 atoms): 28 s on one shared H100.", "rev-vdW-DF2 force constants of an adsorbate by finite differences in our DFT code (93 atoms): 458 s on 16 vCPUs (AMD EPYC)."]}